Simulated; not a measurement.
{"formula": "Mn2VSe6", "space_group": "C2/m", "property": "electric field gradients and quadrupole couplings", "method": {"name": "r²SCAN+rVV10", "program": "dft", "known_error": "In our tests on 74 crystals, none a known magnet or with a U, 83 quadrupole couplings lay typically 10% from the measured ones, but small ones can be far off, and in four salts with nearly degenerate d orbitals Fe's Mössbauer splittings were mostly 1.6 to 3 times too large."}, "notes": ["The gradients are for atoms at rest. Vzz is the tensor's principal value of largest size. A coupling is the size of eQVzz/h, for the isotope's tabulated quadrupole moment Q (Stone, IAEA, INDC(NDS)-0833, 2021). A site's number counts its element's sites in the structure's order.", "The gradients are those of the magnetic state, whose order, uneven filling of the orbitals or slight distortion can give a site a gradient or an asymmetry that the structure's symmetry forbids. Where it makes a site's atoms differ, the largest is given. An NQR line leaves out the hyperfine field of that order, which would split it.", "The remaining notes are on the crystal's structure and ground state.", "Without a U, r²SCAN+rVV10 can turn an insulating sulfide or selenide with moments into a metal, as r²SCAN did GaV₄S₈ in our tests, though most such metals had no gap in HSE06 either.", "r²SCAN+rVV10 can give a metal moments that are too large, or that the real one lacks, and can choose the wrong order."], "caution": "Some of these results are doubtful; see the notes after them.", "values": {"sites": {"Mn": {"Vzz_1e21_V_per_m2": 0.86, "asymmetry": 0.71, "isotope": "55Mn", "quadrupole_coupling_size_MHz": 6.86, "highest_NQR_line_MHz": 1.9}, "V": {"Vzz_1e21_V_per_m2": -3.59, "asymmetry": 0.52, "Vzz_axis": "towards a neighbouring Se", "isotope": "51V", "quadrupole_coupling_size_MHz": 4.51, "highest_NQR_line_MHz": 0.938}, "Se1": {"Vzz_1e21_V_per_m2": -13.6, "asymmetry": 0.23}, "Se2": {"Vzz_1e21_V_per_m2": -6.32, "asymmetry": 0.06}, "Se3": {"Vzz_1e21_V_per_m2": -11.5, "asymmetry": 0.97}}}, "structure": {"cell": {"a": 15.68, "b": 3.463, "c": 7.365, "beta": 105.65}, "sites": [["Mn", "4i", 0.3333, 0, 0.6673], ["V", "2a", 0, 0, 0], ["Se", "4i", 0.167, 0, 0.094], ["Se", "4i", 0.1689, 0, 0.5731], ["Se", "4i", 0.4974, 0, 0.752]], "relaxed_in": "r²SCAN+rVV10", "starting_structure": "a calculated one from the Alexandria database"}, "ground_state": {"method": "r²SCAN+rVV10", "program": "dft", "energy_above_hull_meV_per_atom": 17, "magnetic_order": "ferromagnetic"}, "notes_on_the_results": {"notes": ["By Löwdin's projections, V's d orbitals hold 3.71 electrons, and dxy + dx²−y² − (dxz + dyz)/2 − dz² is −0.23, with z along the axis of Vzz. These counts move charge from anions to cations, so they compare only between sites with like neighbours, and to about 0.03 electron. A positive imbalance makes Vzz more positive, but uneven p orbitals, which aren't counted, often outweigh it.", "At Mn, Se1, Se2 and Se3, a coarser mesh of k-points may change the gradient by up to a quarter, or by 0.04 × 10²¹ V/m² where it is small.", "Where the asymmetry is near 1, Vzz's sign and axis say little."]}, "run_times": {"this_property": ["r²SCAN+rVV10 single point with electric field gradients, 2 runs (9 atoms, spin-polarised): 74 s (972 k-points) and 2.8 min (2,112 k-points) on 16 vCPUs (AMD EPYC).", "r²SCAN+rVV10 single point (9 atoms, 640 k-points, spin-polarised): 65 s on 16 vCPUs (AMD EPYC).", "Together these used 81 vCPU-minutes."]}}